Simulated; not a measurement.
{"step": "NbH3Cp2* → NbH3(Cp)* + (Cp)*", "abbreviations": {"Cp": "cyclopentadienyl, C5H5"}, "face": "NbSi₂(10-12)", "about": "Part of a network of reactions for the thermal atomic layer deposition of NbSi2 on itself. The slab was cut from the crystal at rev-vdW-DF2's lattice (a = 4.810, c = 6.607 Å), and is 7.6 Å thick, with its lowest 52% of atoms held and Si outermost. In rev-vdW-DF2 it had the lowest surface energy, by only 1 to 3%, of 24 endings of 6 low-index faces that aren't polar, each in its smallest cell, at chemical potentials midway between those of the film's equilibria with its two neighbouring solids. In rev-vdW-DF2's tests of this slab with Cl, CO and an adatom, a finer k-mesh than the energies' moved an energy of adsorption by up to 0.006 eV (0.5%), a wider cell (where the site was the same) by 0.01 eV (1.0%), and more held layers by 0.03 eV (2.5%), where the percentages are of those energies' mean size.", "method": "Plane-wave PAW DFT in our DFT code. rev-vdW-DF2 made the structures and vibrations, from starts that learned potentials proposed, and r²SCAN+rVV10, optB88-vdW and RPBE are single points on those structures. optB88-vdW is close kin to rev-vdW-DF2, so their agreement shows little, and RPBE has no dispersion, so it binds large fragments too weakly. A star marks what is adsorbed. Each fragment is alone in its cell on a clean face, where a film that grows is crowded and rough. Energies are electronic, with no zero-point energy unless they say so. The slab is Nb36Si80, with its lowest 60 atoms held, in a cell of 2.05 nm² by 25 Å, with a dipole correction. Its k-mesh is 2×2 shifted for structures and 2×2 shifted for energies, which are extrapolated from a Gaussian smearing of 0.2 eV. Each energy had a search for lower electronic states. rev-vdW-DF2's also tested for a magnet, and the other methods have spin only where it found one. Wavenumbers are with the slab held still, so by the reduced mass the stretch of a bond to one of its atoms is too low, by up to about half where that atom is much the lighter. Reactants and products are each at their lowest found, and apart, from runs that aren't among those timed here. Free molecules and solids were relaxed in rev-vdW-DF2 too, in cells and meshes of their own, and each method has one cutoff for them and the slab. Atoms count as bonded within 1.22 times the sum of their covalent radii plus 0.1 Å, and hollows of different stacking aren't told apart.", "search": "The learned potential PET-MAD began 32 scans, and refined the lowest, which it also tried at 24 other places. Another learned potential climbed from 32 copies of the lowest tops. DFT tried 2 of the lowest paths, and a lower one may exist. Moves between sites and conformers are taken to be faster than the step. One calculator jumped between all these structures, which is the likely cause of any warning on its trajectory's energy.", "known_errors": ["Against 15 barriers of small molecules on Ru, Rh, Ir and NiAl, derived from measurements (three are those of functionals that match molecular beams, one of them RPBE), the mean absolute error was 0.41 eV (46% of the mean size) in rev-vdW-DF2, 0.50 (55%) in r²SCAN+rVV10, 0.35 (39%) in optB88-vdW and 0.16 (18%) in RPBE. On average rev-vdW-DF2 put the 7 from the gas 0.56 eV (77%) too low, the 5 splittings on the surface 0.29 eV (31%) too low and the 3 recombinations 0.28 eV (22%) too high. In rev-vdW-DF2, 29 differences between them of over 0.2 eV (0.87 on average) were 58% off, and 86% had the right sign. So rev-vdW-DF2 missed our pass mark (0.2 eV and 25%, with differences under 50% off and 85% right in sign). RPBE met it. Trends between faces are barely tested. No measured case had a halogen, a precursor or a large ligand, or was on Mo or a silicide.", "In all 26 whole reactions that were checked against tabulated enthalpies (of metal halides, carbonyls and RuO₄), all four methods put the way from the gaseous precursor to the film too far uphill, by a mean 1.6 to 1.9 eV a molecule (47% to 57% of the mean size). Their spread doesn't show this error, and how it's shared among the steps is unknown.", "A random 162 steps were searched again on PET-MAD alone, about three times as hard and from another seed. In rev-vdW-DF2 its top was over 0.1 eV lower (about 14% of a typical barrier) in 24, and that much higher in 11. Only 10 of the lower ones were converged saddles that lead to the products, and those were at most 0.5 eV lower.", "As a test of the program alone, VASP made r²SCAN+rVV10 single points on the same structures for 1099 steps of smaller fragments without spin. Its barriers differed from our DFT code's by a mean 0.004 eV (0.6% of their mean size), and by at most 0.03."], "outcome": "The top is a saddle that was converged on DFT's forces, with a negative curvature along its mode. DFT relaxations from its two sides gave the structures before and after it. Those could stop at 0.05 eV/Å, so either may be a shelf and no true minimum.", "top_above_the_reactants_eV": {"rev-vdW-DF2": 0.37, "r²SCAN+rVV10": 0.46, "optB88-vdW": 0.44, "RPBE": 0.71, "range": "0.34 eV, 69% of their mean size (0.09 eV without RPBE)"}, "top_above_the_free_molecule_eV": {"rev-vdW-DF2": -1.13, "r²SCAN+rVV10": -1.19, "optB88-vdW": -1.11, "RPBE": 0.56, "range": "1.75 eV, 175% of their mean size (0.08 eV without RPBE)", "signs": "differ, but only by RPBE's"}, "reaction_energy_eV": {"rev-vdW-DF2": -1.43, "r²SCAN+rVV10": -1.52, "optB88-vdW": -1.28, "RPBE": -1.0, "range": "0.52 eV, 40% of their mean size (0.24 eV without RPBE)", "signs": "agree"}, "rates": {"about": "By transition-state theory, at kT/h over the highest in free energy of the top and the two sides, with no tunnelling, diffusion or count of equivalent paths. Where two fragments meet, a constant is per site, and is to be multiplied by both coverages. The adsorbate's atoms vibrate harmonically on a rigid slab, with imaginary modes and those under 50 cm⁻¹ raised to that, which understates the entropy of what is loosely bound.", "°C": [200, 300, 400], "forward": {"rev-vdW-DF2_zero_point_change_to_the_top_eV": -0.08, "rev-vdW-DF2_prefactor_over_the_top_at_300_°C_per_s": "7.5e+11", "log10_rate_constant_per_s": {"rev-vdW-DF2": [8.8, 9.3, 9.7], "r²SCAN+rVV10": [7.9, 8.6, 9.1], "optB88-vdW": [8.1, 8.8, 9.3], "RPBE": [5.1, 6.3, 7.2], "range": [3.7, 3.0, 2.5], "range_without_RPBE": [0.9, 0.7, 0.6]}}, "backward": {"rev-vdW-DF2_zero_point_change_to_the_top_eV": -0.02, "rev-vdW-DF2_prefactor_over_the_top_at_300_°C_per_s": "1.2e+12", "log10_rate_constant_per_s": {"rev-vdW-DF2": [-6.8, -3.5, -1.2], "r²SCAN+rVV10": [-8.7, -5.1, -2.5], "optB88-vdW": [-5.9, -2.8, -0.6], "RPBE": [-5.9, -2.7, -0.5], "range": [2.8, 2.4, 2.0], "range_without_RPBE": [2.8, 2.3, 1.9]}}, "from_the_gas": {"about": "Of an ideal gas that is trapped at every collision, and then either leaves or takes this step, on 15 sites a nm².", "collisions_per_site_and_s_at_10_Pa": [5400.0, 4900.0, 4500.0], "log10_chance_per_collision": {"rev-vdW-DF2": [0.0, 0.0, 0.0], "r²SCAN+rVV10": [0.0, 0.0, 0.0], "optB88-vdW": [0.0, 0.0, 0.0], "RPBE": [-11.3, -10.3, -9.5], "range": [11.3, 10.3, 9.5], "range_without_RPBE": [0.0, 0.0, 0.0]}}}, "in_rev-vdW-DF2": {"apart": {"NbH3Cp2*": "H to 1 Si; H to 1 Nb", "NbH3(Cp)*": "Nb to 3 Nb and 3 Si; H to 1 Nb and 1 Si; H to 2 Nb (×2)", "(Cp)*": "C to 1 Nb (×2); C to 1 Si"}, "along_the_path": {"before": {"eV_against_the_top_on_the_structures_mesh": -0.13, "parting_Nb1–C20_Å": 2.32, "bonded": "Nb to 2 Nb and 2 Si; C to 1 Si (×2); H to 1 Nb (×2); H to 1 Si"}, "top": {"eV_against_the_top_on_the_structures_mesh": 0.0, "parting_Nb1–C20_Å": 2.73, "bonded": "Nb to 2 Nb and 2 Si; C to 1 Si (×2); H to 1 Nb (×2); H to 1 Si"}, "after": {"eV_against_the_top_on_the_structures_mesh": -0.56, "parting_Nb1–C20_Å": 4.39, "bonded": "Nb to 3 Nb and 3 Si; C to 1 Si; C to 1 Nb and 1 Si (×2); H to 1 Nb (×4); H to 1 Si"}}, "at_the_top": {"bonds_to_the_slab_Å": {"Nb1–Si(s)": [2.6, 2.65], "Nb1–Nb(s)": [3.31, 3.45], "C16–Si(s)": [2.05], "C18–Si(s)": [1.99], "H22–Nb(s)": [1.99], "H23–Si(s)": [1.73], "H24–Nb(s)": [1.9]}, "own_bonds_Å": {"Nb1–C2": 2.42, "Nb1–C4": 2.42, "C2–C4": 1.43, "Nb1–C6": 2.41, "C4–C6": 1.42, "Nb1–C8": 2.42, "C6–C8": 1.42, "Nb1–C10": 2.44, "C2–C10": 1.43, "C8–C10": 1.42, "C12–C14": 1.37, "C14–C16": 1.46, "C16–C18": 1.54, "Nb1–C20": 2.73, "C12–C20": 1.44, "C18–C20": 1.5, "Nb1–H22": 1.92, "Nb1–H23": 1.87, "Nb1–H24": 1.93}, "bader_charge_e": -1.3, "bader_charges_e": {"Nb1": 1.42, "C2": -0.14, "C4": -0.12, "C6": -0.13, "C8": -0.14, "C10": -0.14, "C12": -0.03, "C14": -0.04, "C16": -0.46, "C18": -0.51, "C20": -0.14}, "work_function_eV": {"clean": 4.98, "with_it": 4.17}, "d_band_centre_of_the_bonded_atoms_when_clean_eV": 0.62, "largest_move_of_a_slab_atom_Å": 0.17, "wavenumbers_cm-1": "38i 54 63 80 116 119 153 161 182 198 275 301 305 314 340 410 542 584 592 604 617 629 660 723 768 796 802 803 819 825 828 831 879 891 900 922 978 989 992 995 1002 1025 1046 1046 1051 1060 1065 1102 1113 1167 1209 1246 1274 1280 1346 1363 1367 1389 1413 1420 1458 1522 2927 2942 3094 3101 3118 3120 3131 3144 3148 3170", "structure_Å": "Nb1 0.00 0.00 1.50; C2 -1.66 -1.33 2.68; H3 -2.56 -1.66 2.18; C4 -1.49 -0.12 3.41; H5 -2.25 0.64 3.56; C6 -0.17 -0.09 3.91; H7 0.26 0.69 4.53; C8 0.50 -1.28 3.50; H9 1.52 -1.55 3.72; C10 -0.43 -2.06 2.75; H11 -0.27 -3.07 2.39; C12 0.78 2.78 2.99; H13 -0.06 2.61 3.66; C14 1.05 3.99 2.41; H15 0.45 4.89 2.52; C16 2.24 3.91 1.56; H17 2.99 4.69 1.75; C18 2.79 2.48 1.77; H19 3.75 2.52 2.32; C20 1.74 1.79 2.60; H21 2.08 0.99 3.27; H22 1.87 -0.30 1.17; H23 -1.38 1.25 1.33; H24 0.65 1.61 0.65; Nb(s) 0.86 1.96 -1.20; Nb(s) 2.32 -0.84 -0.70; Si(s) -1.54 1.02 -0.38; Si(s) 0.01 -2.07 -0.07; Si(s) 1.83 4.48 -0.37; Si(s) 3.19 1.56 0.05"}}, "notes": ["Whatever has over nine atoms other than H is in a wider cell than the rest. Each energy is taken against its own cell's clean slab.", "No barrier was sought between the gas and its adsorbed state."], "doubts": ["Some of these results are doubtful; see the notes after them."], "notes_on_the_results": {"doubts": ["NbH3(Cp)* moves an atom of the slab by 1.57 Å, so it doesn't simply lie on the face as that was cut."]}, "run_times": ["a search for a fragment's poses with the learned potential PET-MAD (140 atoms): 2,262 s on 16 vCPUs (AMD EPYC).", "a search for a step's saddles with the learned potential PET-MAD (140 atoms): 2,158 s on 16 vCPUs (AMD EPYC).", "rev-vdW-DF2 search for a saddle and its ends in our DFT code, with the learned potential PET-MAD choosing the steps (140 atoms): 1,704 s on 16 vCPUs (Intel Xeon).", "rev-vdW-DF2 relaxation of a slab in our DFT code (116 atoms): 73 s on 16 vCPUs (AMD EPYC).", "rev-vdW-DF2 single point on a slab in our DFT code, with a search for lower electronic states, 3 runs (116 to 140 atoms): 48 to 959 s each on 16 vCPUs (AMD EPYC, Intel Xeon).", "r²SCAN+rVV10 single point on a slab in our DFT code, with a search for lower electronic states, 2 runs (116 to 140 atoms): 156 to 545 s each on 16 vCPUs (AMD EPYC).", "optB88-vdW single point on a slab in our DFT code, with a search for lower electronic states, 2 runs (116 to 140 atoms): 43 to 54 s each on 16 vCPUs (AMD EPYC).", "RPBE single point on a slab in our DFT code, with a search for lower electronic states, 2 runs (116 to 140 atoms): 42 to 114 s each on 16 vCPUs (AMD EPYC, Intel Xeon).", "searches for saddles and their ends with a learned potential, and not DFT (140 atoms): 26 s on one shared H100.", "rev-vdW-DF2 force constants of an adsorbate by finite differences in our DFT code, 4 runs (140 atoms): 955 to 1,955 s each on 16 vCPUs (AMD EPYC, Intel Xeon)."]}